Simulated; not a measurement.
{"formula": "CaPdPt3B", "space_group": "P6/mmm", "property": "plasma frequency and Fermi velocity", "method": {"name": "r²SCAN", "program": "The DFT code and BoltzTraP2 26.3.1", "known_error": "In our tests on 28 metals, its plasma frequencies missed the measured ones by 13% in the median and were mostly too high, most of all in the magnets Fe and FeSn, at 1.7 and 2.6 times the measured."}, "notes": ["BoltzTraP2 interpolated the bands from 231 irreducible k-points. The sums over the Fermi surface are at 300 K, without spin–orbit coupling. The plasma frequency is Drude's, unscreened. All electrons are taken to have one mean free path λ, which isn't calculated. Correlations that make electrons heavier are left out."], "values": {"plasma_frequency_eV": 4.32, "rms_fermi_velocity_1e5_m_per_s": 5.29, "resistivity_times_mean_free_path_1e-16_ohm_m2": 15.3, "lowest_plasma_frequency_eV": 4.31, "highest_plasma_frequency_eV": 4.35, "resistivity_times_mean_free_path_along_best_axis_1e-16_ohm_m2": 15.2, "resistivity_times_mean_free_path_along_worst_axis_1e-16_ohm_m2": 15.4}, "structure": {"cell": {"a": 5.441, "c": 7.577}, "sites": [["Ca", "1a", 0, 0, 0], ["Ca", "1b", 0, 0, 0.5], ["Pd", "2c", "1/3", "2/3", 0], ["Pt", "6i", 0.5, 0, 0.3012], ["B", "2d", "1/3", "2/3", 0.5]], "relaxed_in": "r²SCAN", "starting_structure": "a calculated one from the Open Quantum Materials Database"}, "ground_state": {"method": "r²SCAN", "program": "dft", "energy_above_hull_meV_per_atom": 0, "magnetic_order": "none"}, "notes_on_the_results": {"notes": ["The plasma frequency is 4.31 eV in the ab plane and 4.35 along c, with a root mean square of 4.32. On their own k-mesh, these sums have 0.41 states per eV and atom at the Fermi level.", "The resistivity times λ is 15.2 × 10⁻¹⁶ Ω m² in the ab plane and 15.4 along c, with a harmonic mean of 15.3."]}, "run_times": {"this_property": ["r²SCAN single point with band energies (12 atoms, 294 k-points, bands at 48 k-points): 23 s on 4 vCPUs (AMD EPYC).", "r²SCAN single point with band energies, 4 runs (12 atoms, 294 k-points): from 11 s (bands at 231 k-points) to 24 s (bands at 320 k-points) on 16 vCPUs (AMD EPYC), summing to 70 s.", "BoltzTraP2, band interpolation and Boltzmann transport, 3 runs (12 atoms, 7 bands): from 7 s (48 irreducible k-points) to 10 s (231 irreducible k-points) on 4 vCPUs (AMD EPYC), summing to 25 s.", "Together these used 22 vCPU-minutes."]}}